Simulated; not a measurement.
{"formula": "BaAu11Si", "space_group": "C2/m", "property": "Mössbauer parameters", "of": {"nucleus": "197Au"}, "method": {"name": "r²SCAN", "program": "dft", "known_error": "Those of linear gold(I) were 11 to 38% too small, and those of square-planar gold(III) up to 1.9 mm/s off, most of all where the measured one is near zero."}, "notes": ["Spin–orbit coupling is left out, which can move the gradients at and beside Au. In our tests it moved some heavy elements' by next to nothing, and Bi's in Bi₂Se₃ by over half.", "Where the asymmetry is near 1, the signs and Vzz's axis say little."], "structure": {"cell": {"a": 5.527, "b": 13.224, "c": 7.153, "beta": 103.96}, "sites": [["Ba", "2a", 0, 0, 0], ["Au", "2c", 0, 0, 0.5], ["Au", "4e", 0.25, 0.25, 0], ["Au", "8j", 0.0637, 0.3913, 0.2375], ["Au", "8j", 0.12, 0.1837, 0.3479], ["Si", "2d", 0, 0.5, 0.5]], "relaxed_in": "r²SCAN", "starting_structure": "a guess, made by putting other elements into a known structure and scaling its cell"}, "values": {"sites": {"Au1": {"isomer_shift_mm_per_s": null, "quadrupole_splitting_mm_per_s": -1.92, "Vzz_1e21_V_per_m2": -16.5, "asymmetry": 0.8, "Vzz_axis": "along b"}, "Au2": {"isomer_shift_mm_per_s": null, "quadrupole_splitting_mm_per_s": 2.68, "Vzz_1e21_V_per_m2": 24.3, "asymmetry": 0.48, "Vzz_axis": "at 69° to its shortest bond (to Au)"}, "Au3": {"isomer_shift_mm_per_s": null, "quadrupole_splitting_mm_per_s": -1.65, "Vzz_1e21_V_per_m2": -15.1, "asymmetry": 0.43, "Vzz_axis": "at 33° to its shortest bond (to Si)"}, "Au4": {"isomer_shift_mm_per_s": null, "quadrupole_splitting_mm_per_s": -1.66, "Vzz_1e21_V_per_m2": -13.9, "asymmetry": 0.87, "Vzz_axis": "at 26° to its shortest bond (to Au)"}}}, "ground_state": {"method": "r²SCAN", "program": "dft", "energy_above_hull_meV_per_atom": 45, "magnetic_order": "none"}, "notes_on_the_results": {"notes": ["The parameters are for atoms at rest. Velocities are for the γ ray of 77.3 keV. The splitting has the sign of eQVzz, for the ground level's tabulated quadrupole moment Q of +547 mb (Stone, IAEA, INDC(NDS)-0833, 2021). A site's number counts its element's sites in the structure's order.", "At Au1 the isomer shift comes out as +1.07 mm/s.", "At Au2 the isomer shift comes out as +0.38 mm/s.", "At Au3 the isomer shift comes out as +1.53 mm/s.", "At Au4 the isomer shift comes out as +0.16 mm/s.", "By Löwdin's projections in the DFT code, Au1's d orbitals hold 9.69 electrons, and dxy + dx²−y² − (dxz + dyz)/2 − dz² is 0.00, with z along the axis of Vzz; Au2's d orbitals hold 9.73 electrons, and dxy + dx²−y² − (dxz + dyz)/2 − dz² is −0.01, with z along the axis of Vzz; Au3's d orbitals hold 9.69 electrons, and dxy + dx²−y² − (dxz + dyz)/2 − dz² is +0.07, with z along the axis of Vzz. These counts move charge from anions to cations, so they compare only between sites with like neighbours, and to about 0.03 electron. A positive imbalance makes Vzz more positive, but uneven p orbitals, which aren't counted, often outweigh it.", "The isomer shift is against a source in Pt, from the density at the nucleus by a straight line that is fitted to the measured shifts of 12 sites. It misses those by nearly a fifth of their range, so the shift isn't given as a value."]}, "run_times": {"this_property": ["r²SCAN single point with electric field gradients (13 atoms, 756 k-points): 2.5 min on 16 vCPUs (Intel Xeon).", "r²SCAN single point with electric field gradients on a coarser k-mesh as a check (13 atoms, 375 k-points): 70 s on 4 vCPUs (Intel Xeon).", "r²SCAN single point (13 atoms, 375 k-points): 24 s on 16 vCPUs (Intel Xeon).", "Together these used 52 vCPU-minutes."]}}